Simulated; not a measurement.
{"formula": "PbF2", "space_group": "Fm-3m", "property": "the electronic and static permittivities, Born charges and optical vibrations at Γ", "method": {"name": "the dielectric response, starting from the crystal as relaxed in r²SCAN+D4", "program": "our DFT code", "run_in": "r²SCAN+D4", "as_run": ["Our DFT code calculated the response to a field by perturbation theory in r²SCAN, and the vibrations at Γ from displacements in r²SCAN+D4, for the relaxed crystal."], "by_quantity": ["birefringence: r²SCAN, of the electrons alone, at long wavelengths; in size", "electronic permittivity: r²SCAN", "refractive index: r²SCAN, of the electrons alone, at long wavelengths"], "in_general": "Perturbation theory gives the electronic permittivity and, except in most magnets, the Born charges. Where it can't take the ground state's functional, another stands in. Harmonic vibrations give the ions' part. Against measurements, r²SCAN's electronic permittivity was typically 5% off (HSE06's 2%), at worst 31% high or 66% low, and the top frequency 3%. Across 120 crystals, r²SCAN's static permittivity was typically 4% off below 20, and 21% above. Our DFT code gives the electrons' response and force constants. A repeat uses VASP. Our own scripts take slopes where runs give only forces or Berry phases, impose symmetry and sum rules, find the modes, and apply Gonze and Lee's formulas."}, "notes": ["Our DFT code calculated the response to a field by perturbation theory in r²SCAN, and the vibrations at Γ from displacements in r²SCAN+D4, for the relaxed crystal."], "values": {"electronic_permittivity": "3.16 (in r²SCAN)", "static_permittivity": 35.1, "refractive_index": "1.778 (in r²SCAN)", "birefringence": "0 (in r²SCAN)", "lowest_optical_vibration_at_Γ_in_cm⁻¹": 97, "highest_vibration_at_Γ_without_the_longitudinal_shift_in_cm⁻¹": 245, "highest_vibration_at_Γ_with_the_longitudinal_shift_in_cm⁻¹": 323}, "structure": {"cell": {"a": 5.946}, "sites": [["Pb", "4a", 0, 0, 0], ["F", "8c", 0.25, 0.25, 0.25]], "relaxed_in": "r²SCAN+D4", "starting_structure": "a measured one from the Crystallography Open Database"}, "notes_on_the_results": {"notes": ["Electronic permittivity ε∞, with the ions held: 3.16. Well below the gap and above the vibrations, the mean gives a refractive index of 1.778.", "Born charges in e, as means over directions: Pb +3.20, F −1.60.", "Static permittivity, with the ions free and the cell held: 35.1. The ions' part comes from the vibration at 97 cm⁻¹, whose kinetic energy is 85% F and 15% Pb.", "Optical vibrations at Γ, without the longitudinal shift, in cm⁻¹: 97* (×3), 245 (×3). Those marked * are infrared-active. The lowest one's kinetic energy is 85% F and 15% Pb, and the highest one's 100% F. With the field that a long polar wave brings, the highest frequency in any direction is 323 cm⁻¹, and that vibration's kinetic energy is 85% F and 15% Pb."]}, "run_times": {"this_calculation": ["Our DFT code, r²SCAN+D4 finite-difference Γ-point phonons with their ground state (3 atoms, 6×6×6 k-mesh): 6 s on 4 vCPUs (Intel Xeon).", "Our DFT code, r²SCAN DFPT permittivity and Born charges with their ground state (3 atoms, 6×6×6 k-mesh): 5 s on 4 vCPUs (Intel Xeon).", "Together these used 44 vCPU-seconds."]}}